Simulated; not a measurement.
{"film": "amorphous In–Mg–Zn oxide (In:Mg:Zn = 3:1:2)", "defect": "one added H", "series": "Added H atoms in amorphous In–Mg–Zn oxide (In:Mg:Zn = 3:1:2), from site to site", "method": "Plane-wave PAW DFT in our DFT code, at the one k-point (¼, ¼, ¼) and at the film's own fixed lattice. r²SCAN found the structures, with the middle of a smooth cutoff at 330 eV in the searches and then at 540 eV. HSE06, DD-PBE0 and HISS are single points at those structures, at 510 eV. DD-PBE0 has 1/ε∞ = 0.265 of exact exchange, by the film's calculated ε∞, and HISS is a double range-separated hybrid. An even number of electrons was relaxed without spin, and then tested for a lower magnetic state in r²SCAN, but in the hybrids only at saddles with a narrow gap. \"HSE06, relaxed\" is no single point, but has each structure converged again in HSE06. At each charge DFT relaxed starting structures about the site, and for a full shell that stayed there a learned potential proposed more. The lowest form at the site was taken, which needn't be the lowest in the cell. Where hops were searched, it then settled, step by step, into any lower minimum that it reaches with its electrons kept, either over less than 0.2 eV or, if that minimum is no hop away, by a way no higher than its lowest hop. Values are for the settled form unless they say otherwise. H was searched throughout one sphere, of radius 3.5 Å about an O, so its forms lie at different places. At +1 it's a hydroxyl. At −1 it was searched as H⁻ on metal, and separately as a hydroxyl beside two electrons that metals trap within 4.2 Å of the H, and a level takes the lower of those in each method unless it says otherwise. That second search mostly began by drawing two metals together as the O between them made way, or by making room for a lone pair on any Sn, Sb or Ge. It had no learned potential, hops or settling, so how fast its form arises is unknown, and charge 0 wasn't started from it. A formation energy has the Fermi level at the conduction edge, counts O from ½O₂ and H from ½H₂ at rest, and has Kumagai and Oba's correction for a charge's images. A level (q/q′) is the Fermi level at which those charges tie. Levels are counted from the same method's conduction edge in the perfect cell, with its atoms at rest, so a negative one is in the gap and a positive one in the band. That edge is at Γ, from a 2×2×2 mesh. Electrons that spread over more than a quarter of the atoms are the band's, and give no value. Atoms' shares and charges, lengths and harmonic wavenumbers are r²SCAN's. A free energy adds the ideal gas and three modes for each atom that comes or goes, and no other change in the film's vibrations or edges. To see whether the glass itself had relaxed, each full shell's form was undone, with any missing O put back in the best of up to 25 holes. A form one hop away wasn't, and may include such a gain. It's the end of one of the lowest few hops, and others may end lower. A metal counts as bonded to O and to H within 2.65 and 2.45 Å for In, 2.65 and 2.45 Å for Mg and 2.5 and 2.25 Å for Zn. A bond to O is broken or made if it passes that by 0.15 Å on both sides. Coordinates are in Å from the O, the vacant site, the H or the middle of two H.", "film's_making": "The film is modelled by 6 cubic and periodic cells of 162 atoms, with no surface and no hydrogen of their own. They're fully oxidised (In at +3, Mg at +2, Zn at +2), so no cation dopes them, and they have no carriers. A learned potential cooled each from a melt, at 30 K/ps from 1,900 to 700 K, at no pressure. Its cations began mixed at random, and cells so small can't show whether they would separate. 1 more of this film's cells was dropped for beginning to crystallise. r²SCAN relaxed the cells to zero pressure, though a cube keeps a shear stress, mostly of 1 to 2 GPa, and aged them: it put a vacancy (neutral, and +2) or a proton at each O, or a hydride beside each metal atom, relaxed, undid that and relaxed again, and kept forms that were over 0.04 eV lower with no O–O or metal–metal bond. A wider search can still find lower ones. A sputtered or ALD film isn't made so, and its structure may differ.", "known_errors": "A random sample of defects was repeated, across some tens of amorphous oxides of In or Sn with various other cations. At the same structures, 34 r²SCAN levels differed in VASP by 0.03 eV, and 70 formation energies by 0.05 (root mean squares; 2 and 4% of the gap). From each method's conduction edge, 136 levels lay on average 0.53 eV higher in r²SCAN than in the RPA with G₀W₀'s edge, and 0.38 higher in HSE06 (20 and 14% of G₀W₀'s gap). DD-PBE0's and HISS's differed from the RPA's by 2 and 4% of it (root mean squares), though their gaps are 19 and 23% wider. None of those was a one-electron level, or that of a hydroxyl's own search. At 16 sites in ten oxides with other cations than In, Ga and Zn, about 50% more starts were added to r²SCAN's search for a hydroxyl at −1. Fourteen kept their energy within 0.05 eV. One came out 0.09 eV higher, and one 0.74 lower, which lowers its level by about a third of r²SCAN's gap. The following tests are of the same methods in amorphous In–Ga–Zn oxides. At 34 sites r²SCAN's search was repeated with twice the effort and another seed. Of their 60 forms, 49 kept their energy within 0.05 eV. Seven came out lower, by up to 0.4 eV (about 30% of r²SCAN's gap), and four higher, by up to 0.75. Forms in five compositions were relaxed again in cells eight times as large, in r²SCAN at the lower cutoff and with no new search. Some bare vacancies then gave their electrons to the band, and fell by 0.4 to 1.5 eV (30% of r²SCAN's gap or more), so the small cell can hold forms that a film wouldn't. They were all three neutral ones whose filled level lay within 0.3 eV of the conduction edge, three of 13 from there to 0.7, and seven of nine at +1 within 0.6, but none of 13 deeper forms. With electrons kept at the defect, 39 levels moved by 0.05 eV (root mean square; 4% of that gap), and 81 formation energies by 0.06, but 20 others, in which more than five atoms move over 0.5 Å, by 0.18 (15%). Those tests were made before the hydroxyl was searched at −1. With about twice the starts its energy stayed within 0.05 eV at 17 of 24 sites, fell at six, by up to 0.3 eV (about 25% of r²SCAN's gap), and rose at one, by 0.4. A site then also starts from the whole cell's other minima, which lowered about one in eight, by a median of 0.3 eV and up to 1.2. Others may be missed by as much. In cells eight times as large, 20 forms with two electrons trapped beside one H were relaxed again too. Five of the nine whose filled level lay over r²SCAN's conduction edge or within 0.3 eV of it gave them to the band, but none of 11 deeper ones. With their electrons kept, their levels moved by 0.05 eV (root mean square; 3% of r²SCAN's gap). With the hydroxyl, 13 r²SCAN levels differed in VASP by 0.02 eV (2% of the gap), and 11 lay on average 0.57 eV over the RPA's, HSE06's 0.36 over, DD-PBE0's 0.04 under and HISS's 0.06 over (19, 12, 1 and 2% of G₀W₀'s gap). The correction for images puts its whole charge at the H, which by a model of two point charges lowers its level by about 0.02 eV.", "lab_check": "Nothing that this method gives for defects in this film has been checked against measurements. Against six measured amorphous oxides with Sn or Mg, HSE06's gaps were on average 31% too narrow, and HISS's and DD-PBE0's 12 and 15% off (root mean squares). What follows is of the same method in oxides of In, Ga and Zn alone. We found no measured thermodynamic level or formation energy of this defect in an amorphous film, so those and their trends with composition are unchecked. r²SCAN and HSE06 make H a shallow donor in crystalline ZnO, In₂O₃ and β-Ga₂O₃, as H or muonium is observed to be, while DD-PBE0 and HISS put its (+1/−1) level 0.3 eV under β-Ga₂O₃'s conduction edge. In dense amorphous InGaZnO₄ each method makes the lowest H⁺ stabler than the lowest H⁻ up to the conduction edge, in all eight cells, and in HSE06 no neutral atom was stable at any of 58 sites, as measured carriers and muons imply. A hydroxyl beside two trapped electrons, which was searched after that check, is stabler than the cell's lowest H⁺ at the edge in one of them in DD-PBE0 and HISS, and in none in r²SCAN or HSE06. With no bar set, H⁻'s filled level there (at the 50 or so sites where it stood out from the valence band) was on average 27% shallower in HSE06 than a measured state that grows with H but may be OH's, and 3 to 6% deeper in HISS and DD-PBE0. Five of hydrogen's harmonic wavenumbers in crystalline ZnO and In₂O₃ were 5.3% from measured ones in r²SCAN (root mean square, with the stretches' anharmonicity taken out), which just misses our bar of 5%. HSE06's gap of amorphous InGaZnO₄ is 21% under measured ones, and DD-PBE0's and HISS's are 8 to 9% over.", "cell": {"atoms": "In36 Mg12 Zn24 O90", "side_Å": 12.83, "film's_density_g/cm³": 5.93}, "site": "cell 4, site 116, an O that was chosen at random, apart from its cell's others", "cell's_gap_eV": {"r²SCAN": 1.03, "HSE06": 2.06, "DD-PBE0": 2.89, "HISS": 2.95, "HSE06, relaxed": 2.14}, "calculated_static_permittivity_in_the_correction": 13.3, "charges": [{"charge": "+1", "starting_structures": "54, of which 12 went to another place or bonding", "hydrogen_is": "a hydroxyl", "hydrogen": [{"nearest_O_Å": 0.997, "next_O_Å": 1.64, "between_those_O_Å": 2.6, "nearest_O's_metals": "In at 2.18 Å (6 O), In at 2.19 Å (6 O), Mg at 2.38 Å (6 O)", "Bader_charge_e": 0.59}], "from_the_chosen_site_Å": 5.08, "film's_change": {"furthest_move": "Zn by 0.61 Å", "move_over_0.5_Å": "1 Zn", "bonds_made": "1 In–O and 1 Zn–O"}, "atoms_within_3.5_Å_xyz": "H 0.00 0.00 0.00; O 0.37 -0.02 0.93; O -0.64 0.57 -1.40; Mg 0.03 2.21 0.16; Zn 1.37 0.30 -1.95; In -1.59 -0.21 1.89; O -2.22 -1.39 0.11; In 2.16 -1.25 0.85; In -1.32 -1.33 -1.90; O 1.95 -1.43 -1.34; O 1.66 1.97 -1.03; O -1.40 1.99 1.57; O 0.92 -3.07 0.93; Mg -1.17 -3.09 0.56; Zn -2.00 2.03 -1.76", "H's_wavenumbers_cm⁻¹": [3056, 1150, 1023], "formation_energy_eV": {"r²SCAN": -1.32, "HSE06": -1.16, "DD-PBE0": -0.81, "HISS": -0.82}, "of_which_the_images'_correction_in_r²SCAN_eV": 0.1, "to_add_for_a_free_energy_eV": {"for its H, against 0.05 bar of H₂": {"250 °C": 0.57}}}, {"charge": "0", "searched_without": "any start from the hydroxyl beside trapped electrons, which with one electron may be a form too, and the lowest", "starting_structures": "2, of which 1 trapped their charge elsewhere in the film and 1 gave electrons to the conduction band", "no_form": "r²SCAN found none here, and the hybrids weren't tried."}, {"charge": "−1", "searched_as": "H⁻ on metal", "starting_structures": "45, of which 6 went to another place or bonding and 4 gave electrons to the conduction band", "hydrogen_is": "H on metal", "hydrogen": [{"nearest_O_Å": 2.424, "its_metals": "Zn at 1.68 Å (3 O), In at 1.78 Å (4 O)", "Bader_charge_e": -0.4}], "from_the_chosen_site_Å": 3.15, "film's_change": {"furthest_move": "O by 1.28 Å", "move_over_0.5_Å": "2 O and 1 In", "bonds_broken": "1 In–O and 1 Zn–O", "bonds_made": "4 In–O and 2 Zn–O"}, "atoms_within_3.5_Å_xyz": "H 0.00 0.00 0.00; Zn 1.14 0.22 -1.21; In -0.57 -1.60 0.52; O 0.82 2.12 -0.84; O -1.33 1.40 1.76; O -2.53 -1.09 -0.38; O 1.04 -2.00 1.79; Zn -2.77 0.59 0.70; O 2.84 -0.45 -0.68; In 0.14 2.82 1.03; O 0.67 -0.37 -2.99; O 0.02 -2.97 -1.05; Zn 2.68 -1.46 1.12", "H's_wavenumbers_cm⁻¹": [1762, 1026, 474], "formation_energy_eV": {"r²SCAN": 0.7, "HSE06": 0.6, "DD-PBE0": 0.24, "HISS": 0.25, "HSE06, relaxed": 0.57}, "of_which_the_images'_correction_in_r²SCAN_eV": 0.1, "a_lower_form_one_hop_away": {"hop": "from H on metal to a hydroxyl", "barrier_in_r²SCAN_eV": 0.76, "formation_energy_eV": {"r²SCAN": 0.26, "HSE06": 0.13, "DD-PBE0": -0.21, "HISS": -0.01, "HSE06, relaxed": 0.1}}, "to_add_for_a_free_energy_eV": {"for its H, against 0.05 bar of H₂": {"100 °C": 0.32}}}, {"charge": "−1", "searched_as": "a hydroxyl beside two trapped electrons", "starting_structures": "97, of which 49 gave electrons to the conduction band, 9 went to another place or bonding and 8 trapped their charge elsewhere in the film", "hydrogen_is": "a hydroxyl", "hydrogen": [{"nearest_O_Å": 0.971, "next_O_Å": 2.34, "between_those_O_Å": 3.27, "nearest_O's_metals": "In at 2.26 Å (5 O), In at 2.30 Å (5 O), In at 2.39 Å (6 O)", "Bader_charge_e": 0.56}], "trapped_electrons": {"of_the_highest_filled_level": "In with 4 O has 25% (and gains 0.81 e), Zn with 3 O has 15% (and gains 0.23 e)", "closest_of_those_metals": "In–Zn at 2.61 Å, against 3.39 in the perfect film"}, "from_the_chosen_site_Å": 3.19, "film's_change": {"furthest_move": "O by 1.24 Å", "move_over_0.5_Å": "5 O, 2 Zn, 1 In and 1 Mg", "bonds_broken": "1 In–O, 1 Mg–O and 3 Zn–O", "bonds_made": "4 In–O, 1 Mg–O and 3 Zn–O"}, "atoms_within_3.5_Å_xyz": "H 0.00 0.00 0.00; O -0.59 0.52 -0.57; O 1.71 -0.55 1.49; In -2.32 0.90 0.82; Mg 2.62 0.16 -0.18; In 0.49 2.36 -1.43; O -0.91 1.35 2.28; In -1.01 -0.20 -2.82; In 0.24 -1.85 2.37; O 0.06 -2.98 0.48; O 2.32 2.09 -0.27; O -0.84 -2.20 -2.08; O 2.61 -1.33 -1.50; Zn -1.68 -2.87 -0.41; O -1.95 -1.52 2.27; In 1.11 -2.77 -1.54; O 0.99 0.21 -3.34", "H's_wavenumbers_cm⁻¹": [3641, 930, 599], "trapped_electrons'_Kohn–Sham_level_eV": {"r²SCAN": -0.2, "HSE06": -0.76, "DD-PBE0": -1.51, "HISS": -1.23, "HSE06, relaxed": -0.83}, "formation_energy_eV": {"r²SCAN": 0.4, "HSE06": 0.29, "DD-PBE0": -0.06, "HISS": 0.07, "HSE06, relaxed": 0.26}, "of_which_the_images'_correction_in_r²SCAN_eV": 0.1, "relaxed_at_+1,_in_r²SCAN_at_the_lower_cutoff": {"over_the_form_given_at_+1_eV": 1.09, "film's_furthest_atom_from_its_first_place_Å": 1.13}}], "level_(+1/−1)_from_the_conduction_edge_eV": {"r²SCAN": 0.86, "HSE06": 0.72, "DD-PBE0": 0.37, "HISS": 0.44}, "that_level_with_each_form_at_−1_eV": {"searched as H⁻ on metal": {"r²SCAN": 1.01, "HSE06": 0.88, "DD-PBE0": 0.52, "HISS": 0.53}, "searched as a hydroxyl beside two trapped electrons": {"r²SCAN": 0.86, "HSE06": 0.72, "DD-PBE0": 0.37, "HISS": 0.44}}, "that_level_with_the_lower_forms_one_hop_away_eV": {"r²SCAN": 0.79, "HSE06": 0.65, "DD-PBE0": 0.3, "HISS": 0.4}, "stable_charge_at_the_conduction_edge,_before_any_hop": {"r²SCAN": "+1", "HSE06": "+1", "DD-PBE0": "+1", "HISS": "+1"}, "those_methods_agree_on_it": true, "notes": ["At charge +1, relaxing in HSE06 led to another structure, with a move of 0.6 Å, so that has no value.", "At charge +1, it settled outside the places or the bonding that were searched, and the values are for where it went.", "In the first form at −1, the film doesn't go back once the defect is undone, but in r²SCAN stays 0.36 eV over where it began.", "In the second form at −1, in r²SCAN, the highest filled level lies over the conduction edge or within 0.3 eV of it, so in a larger cell the band may take its electrons.", "In the second form at −1, the film doesn't go back once the defect is undone, but in r²SCAN stays 0.51 eV over where it began."], "note_on_the_runs": "A run of rough relaxations has up to four, with the time of all and the steps of the longest.", "run_times": ["rough r²SCAN relaxations of a search, in our DFT code, 59 runs (162 to 163 atoms): 71 to 1,943 s each on 4 vCPUs (AMD EPYC, Intel Xeon).", "relaxations with a learned potential, and not DFT, 2 runs (163 atoms): 5 to 6 s each on one shared H100.", "r²SCAN relaxation and single point, in our DFT code, 6 runs (162 to 163 atoms): 201 to 597 s each on 8 vCPUs (AMD EPYC, Intel Xeon).", "single points in HSE06, DD-PBE0, HISS, with the search for lower states, in our DFT code, 4 runs (162 to 163 atoms): 602 to 1,354 s each on 16 vCPUs (AMD EPYC, Intel Xeon).", "HSE06 relaxation and single point, in our DFT code, 4 runs (162 to 163 atoms): 465 to 656 s each on 16 vCPUs (AMD EPYC, Intel Xeon).", "r²SCAN force constants by finite differences, in our DFT code, 3 runs (163 atoms): 284 to 1,069 s each on 8 vCPUs (Intel Xeon).", "the molecule H₂ in each method, in our DFT code (2 atoms): 104 s on one H200.", "single points in r²SCAN, HSE06, DD-PBE0, HISS, with the search for lower states, in our DFT code (162 atoms): 2,343 s on 32 vCPUs (AMD EPYC).", "single points in HSE06, with the search for lower states, in our DFT code (162 atoms): 41 s on one H100."]}